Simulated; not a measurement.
{"material": "Mo on InGaAs₂(110)", "family": "semiconductors under one contact", "design": {"semiconductor": "InGaAs2", "face": "(110)", "contact": "Mo"}, "name": "Mo on InGaAs₂(110)", "semiconductor": "InGaAs2", "semiconductor_face": "(110)", "contact": "Mo", "contact_structure": "bcc", "contact_space_group": "Im-3m", "spin": "none, so any magnetic order is left out", "terminating_element": null, "segregated_element": null, "method": "Periodic cells of alternating semiconductor and contact, each with two interfaces and its own orientation of the contact, which takes the strain. The learned potential PET-MAD chose each cell's endings and arrangement. Our DFT code then relaxed all but the semiconductor's middle in r²SCAN (PAW, 480 eV). A barrier joins r²SCAN's Fermi level to the bulk's HSE06 band edges through the electrostatic potential in that middle, with spin–orbit coupling in the valence edge. It and the interface energy are means of the cell's two interfaces. The interface energy is against the bulk semiconductor and the strained contact, whose strain energy is the learned potential's, at the chemical potentials given, which are in the middle of any range that is left free, and against the pure element for any added atoms. That with no reservoir has each cell at the potentials that favour it least, of those that the two crystals allow with the difference between the two mixed elements held as given. A relaxation has settled once its forces are under 0.12 eV/Å and the next step promises under 0.03 eV, or once they are under 0.35 eV/Å and two steps have gained under 0.03 eV.", "check_against_measurements": {"summary": "The calculated electron barriers were compared with 84 published values, for cleanly laid metals and a few silicides on 16 semiconductors, and their difference between two semiconductors under one contact was 0.42 eV off (root mean square), or 0.38 eV without two partly finished cases. Diamond, SiC, GaN and ZnO were then set aside, as their barriers had been 0.6 to 1.2 eV off in separate checks of changing the contact, and on the other eleven it was 0.30 eV off, against 0.58 eV for predicting none, with barriers that were 0.16 eV too low on average, and nearly 0.4 eV on ZnS, ZnTe and CdTe. The difference between two contacts on one III–V crystal was worse than predicting none, and so was that between two nitrides or other such compounds on Si or Ge. On Ge, counting a later comparison, six of the seven contacts that were calculated under 0.35 eV measure 0.49 to 0.60. The ordered alloys, InAs, GaSb, AlSb, AlP, BP, BAs, BeTe, CdSe, the polar faces of CdS, compound contacts on any of these but Si and Ge, hole barriers, interface energies and the effect of changing the face are unchecked.", "properties": {"electron barrier": {"bar": "missed, with an error in a change of 0.42 eV, against a bar of 0.40 and 1.50 for predicting no change, once two partly finished cases are counted", "least_change_taken_as_resolved": "0.45 eV"}}, "failed": {"a barrier's change between two contacts on one III–V crystal": "an error in a change of 0.22 eV, against a bar of 0.40 and 0.17 for predicting no change", "a barrier's change between two nitrides or other such compounds on Si or Ge": "an error in a change of 0.36 eV, against a bar of 0.40 and 0.26 for predicting no change"}}, "notes": ["arsenic's chemical potential is against its layers as r²SCAN relaxed them, which lie much further apart than in grey arsenic", "every interface is clean and at 0 K; the search lets the outer 3 to 4 Å of each crystal mix, which for a reactive metal can take up most or all of the contact, as that may be only 11 Å thick", "the search is short and can miss the lowest arrangement, and the barriers have no image lowering or band bending", "the k-mesh is shifted to leave out the zone's centre, so states at a band's very edge aren't sampled; a negative barrier means that the Fermi level lies in the band, and its size is rough", "VASP supplied the band edges' small steps from the k-mesh to the true extrema, and the spin–orbit shift", "the two mixed elements' chemical potentials differ as the energies of formation of InAs and GaAs do, or as nearly as the contact allows", "InGaAs₂ is an ordered crystal, which stands for the alloy with equal parts"], "caution": "Some of these results are doubtful; see the notes after them.", "electron_barrier_eV": -0.22, "hole_barrier_eV": 0.73, "hse06_band_gap_eV": 0.52, "interface_energy_J_per_m2": 1.34, "interface_energy_with_no_reservoir_J_per_m2": 1.47, "values_are": "means over the cells", "cells_without_a_result": 0, "barrier_standard_error_eV": 0.09, "barrier_standard_error_is": "from these cells' scatter", "chemical_potentials_against_the_elements_eV": {"In": -0.36, "Ga": -0.49, "As": -0.36, "Mo": 0.0}, "cells": [{"contact_face": "(211)", "contact_strains_percent": [3.5, -2.4], "area_angstrom2": 98.4, "formula": "As47Ga24In21Mo81", "electron_barrier_eV": -0.05, "hole_barrier_eV": 0.57, "interface_energy_J_per_m2": 1.53, "rough_electron_barriers_at_the_semiconductors_upper_and_lower_faces_from_the_field_in_its_middle_eV": [-0.2, 0.09], "depth_of_the_deepest_atom_whose_bonding_differs_from_the_bulks_angstrom": 4.1, "k_mesh": [4, 2, 1], "largest_force_eV_per_angstrom": 0.098, "relaxation_settled": true, "thickest_mixed_layer_angstrom": 1.4, "contact_atoms": 81, "contact_atoms_over_3.6_angstrom_from_the_semiconductors": 47, "structure_from_the_learned_potential": {"lattice_angstrom": [[4.154, 5.92, 0.0], [-12.462, 5.92, 0.0], [6.269, -0.461, 36.089]], "species": ["Mo", "Mo", "Mo", "Mo", "Mo", "Mo", "Mo", "Mo", "Mo", "Mo", "Mo", "Mo", "Mo", "Mo", "Mo", "Mo", "As", "Mo", "Mo", "Mo", "Mo", "Mo", "Mo", "Mo", "As", "As", "Ga", "Ga", "Ga", "Mo", "Ga", "As", "As", "As", "In", "As", "In", "As", "In", "In", "Ga", "Ga", "Ga", "As", "Ga", "As", "As", "As", "As", "In", "As", "In", "As", "In", "As", "In", "Ga", "As", "Ga", "As", "Ga", "As", "Ga", "As", "As", "In", "As", "In", "As", "In", "As", "In", "Ga", "As", "Ga", "As", "Ga", "As", "Ga", "As", "As", "In", "As", "In", "As", "In", "As", "In", "Ga", "As", "Ga", "As", "Ga", "As", "Ga", "As", "As", "As", "As", "In", "As", "In", "In", "In", "Ga", "Ga", "Ga", "As", "As", "Ga", "As", "In", "As", "Mo", "As", "As", "As", "Mo", "Mo", "Mo", "Mo", "Mo", "Mo", "Mo", "Mo", "Mo", "Mo", "Mo", "Mo", "Mo", "Mo", "Mo", "Mo", "Mo", "Mo", "Mo", "Mo", "Mo", "Mo", "Mo", "Mo", "Mo", "Mo", "Mo", "Mo", "Mo", "Mo", "Mo", "Mo", "Mo", "Mo", "Mo", "Mo", "Mo", "Mo", "Mo", "Mo", "Mo", "Mo", "Mo", "Mo", "Mo", "Mo", "Mo", "Mo", "Mo", "Mo", "Mo", "Mo", "Mo", "Mo", "Mo", "Mo"], "cartesian_positions_angstrom": [[-7.159, 3.875, -15.235], [-0.929, 0.898, -15.205], [-8.164, 8.312, -15.187], [-10.791, 7.542, -15.181], [0.601, 6.089, -15.172], [-4.586, 4.597, -15.131], [-2.012, 5.321, -15.142], [-5.582, 9.077, -15.126], [-9.616, 10.239, -13.966], [-3.355, 7.268, -13.927], [-5.954, 6.582, -13.914], [0.273, 3.572, -13.875], [-2.387, 2.813, -13.846], [-0.803, 8.056, -13.851], [-6.992, 10.985, -13.846], [-8.521, 5.853, -13.852], [-6.342, 4.191, -12.788], [1.509, 6.202, -12.704], [-9.897, 7.803, -12.687], [-4.69, 9.362, -12.669], [-1.111, 5.448, -12.665], [-0.076, 1.065, -12.652], [-7.34, 8.468, -12.571], [-3.824, 4.943, -12.405], [-1.111, 3.136, -11.58], [-4.976, 7.081, -11.585], [-8.978, 10.462, -11.517], [-3.775, 2.465, -11.414], [-2.345, 7.344, -11.414], [-6.361, 11.021, -11.259], [-8.174, 6.4, -11.152], [-11.166, 7.443, -10.56], [0.231, 6.101, -10.507], [-4.082, 4.476, -9.6], [-6.561, 8.474, -9.685], [-8.496, 4.713, -9.374], [-2.203, 8.949, -9.34], [-8.205, 10.468, -9.126], [-1.627, 3.509, -8.856], [1.637, 3.645, -8.901], [-0.012, 5.764, -7.384], [-4.136, 5.893, -7.343], [-8.352, 5.98, -7.237], [-6.203, 7.269, -7.364], [-8.283, 11.982, -7.149], [-2.064, 7.264, -7.307], [-2.095, 1.362, -7.332], [-10.381, 7.396, -7.28], [-8.308, 4.557, -5.193], [-6.231, 8.88, -5.193], [-4.154, 4.557, -5.193], [-6.231, 2.96, -5.193], [-8.308, 10.478, -5.193], [-10.385, 8.88, -5.193], [0.0, 4.557, -5.193], [-2.077, 2.96, -5.193], [-8.308, 5.92, -3.116], [-6.231, 7.283, -3.116], [-4.154, 5.92, -3.116], [-2.077, 7.283, -3.116], [-12.462, 5.92, -3.116], [-10.385, 7.283, -3.116], [0.0, 5.92, -3.116], [-2.077, 1.363, -3.116], [-8.308, 4.557, -1.038], [-6.231, 8.88, -1.038], [-4.154, 4.557, -1.038], [-6.231, 2.96, -1.038], [-8.308, 10.478, -1.038], [-10.385, 8.88, -1.038], [0.0, 4.557, -1.038], [-2.077, 2.96, -1.038], [-8.308, 5.92, 1.038], [-6.231, 7.283, 1.038], [-4.154, 5.92, 1.038], [-2.077, 7.283, 1.038], [-12.462, 5.92, 1.038], [-10.385, 7.283, 1.038], [0.0, 5.92, 1.038], [-2.077, 1.363, 1.038], [-8.308, 4.557, 3.116], [-6.231, 8.88, 3.116], [-4.154, 4.557, 3.116], [-2.077, 8.88, 3.116], [-8.308, 10.478, 3.116], [-10.385, 8.88, 3.116], [0.0, 4.557, 3.116], [-2.077, 2.96, 3.116], [-8.308, 5.92, 5.193], [-6.231, 7.283, 5.193], [-4.154, 5.92, 5.193], [-2.077, 7.283, 5.193], [-12.462, 5.92, 5.193], [-10.385, 7.283, 5.193], [0.0, 5.92, 5.193], [-2.077, 1.363, 5.193], [-8.288, 10.314, 7.095], [-8.111, 4.554, 7.153], [-0.006, 4.548, 7.222], [-6.058, 8.977, 7.151], [-4.303, 4.446, 7.284], [-2.128, 3.031, 7.227], [-10.429, 8.781, 7.373], [-2.118, 8.567, 7.528], [-8.219, 11.778, 8.975], [-8.801, 5.357, 9.352], [0.13, 5.888, 9.285], [2.256, 7.172, 9.213], [-10.392, 7.188, 9.569], [-4.264, 5.116, 9.657], [-5.55, 8.937, 9.847], [-2.983, 7.616, 10.176], [-6.992, 6.314, 10.675], [-1.947, 3.265, 10.831], [0.504, 3.807, 10.787], [-4.424, 2.476, 10.853], [-8.722, 10.348, 10.928], [-0.609, 5.947, 11.848], [2.061, 6.692, 11.911], [-4.219, 9.747, 11.904], [0.502, 1.444, 11.944], [-9.423, 8.06, 11.957], [-5.722, 4.486, 11.945], [-6.813, 8.824, 11.978], [-3.144, 5.288, 11.977], [1.702, 4.157, 13.088], [-1.958, 7.929, 13.111], [-4.516, 7.205, 13.173], [-9.743, 5.632, 13.198], [-0.918, 3.428, 13.177], [-7.142, 6.422, 13.233], [-3.504, 2.678, 13.255], [-8.135, 10.846, 13.284], [-11.151, 7.623, 14.447], [-5.926, 9.094, 14.468], [0.289, 6.125, 14.453], [-7.483, 3.935, 14.471], [-1.278, 0.942, 14.461], [-4.905, 4.668, 14.471], [-2.291, 5.41, 14.477], [-8.554, 8.35, 14.504], [-3.666, 7.379, 15.703], [-6.262, 6.638, 15.768], [-1.08, 8.11, 15.732], [2.547, 4.401, 15.761], [-8.878, 5.883, 15.754], [-0.018, 3.672, 15.745], [-7.308, 11.072, 15.802], [-2.627, 2.938, 15.758], [-4.018, 4.904, 17.053], [-6.62, 4.157, 17.052], [-1.43, 5.646, 17.05], [-10.261, 7.855, 17.076], [-5.068, 9.329, 17.05], [-0.388, 1.196, 17.051], [-7.666, 8.591, 17.062], [1.17, 6.381, 17.047], [-4.356, 2.432, 18.318], [-2.799, 7.608, 18.332], [-1.771, 3.165, 18.325], [-10.604, 5.382, 18.359], [-5.387, 6.868, 18.326], [-9.051, 10.563, 18.371], [-8.0, 6.13, 18.351], [0.831, 3.911, 18.329], [-0.551, 5.888, 19.616], [-3.15, 5.146, 19.658], [2.041, 6.626, 19.64], [-6.797, 8.831, 19.674], [-5.736, 4.384, 19.62], [-9.404, 8.093, 19.652], [-4.201, 9.559, 19.626], [0.479, 1.442, 19.654]]}, "structure_relaxed_in_r2scan": {"lattice_angstrom": [[4.154, 5.92, 0.0], [-12.462, 5.92, 0.0], [6.241, -0.483, 36.072]], "species": ["Mo", "Mo", "Mo", "Mo", "Mo", "Mo", "Mo", "Mo", "Mo", "Mo", "Mo", "Mo", "Mo", "Mo", "Mo", "Mo", "As", "Mo", "Mo", "Mo", "Mo", "Mo", "Mo", "Mo", "As", "As", "Ga", "Ga", "Ga", "Mo", "Ga", "As", "As", "As", "In", "As", "In", "As", "In", "In", "Ga", "Ga", "Ga", "As", "Ga", "As", "As", "As", "As", "In", "As", "In", "As", "In", "As", "In", "Ga", "As", "Ga", "As", "Ga", "As", "Ga", "As", "As", "In", "As", "In", "As", "In", "As", "In", "Ga", "As", "Ga", "As", "Ga", "As", "Ga", "As", "As", "In", "As", "In", "As", "In", "As", "In", "Ga", "As", "Ga", "As", "Ga", "As", "Ga", "As", "As", "As", "As", "In", "As", "In", "In", "In", "Ga", "Ga", "Ga", "As", "As", "Ga", "As", "In", "As", "Mo", "As", "As", "As", "Mo", "Mo", "Mo", "Mo", "Mo", "Mo", "Mo", "Mo", "Mo", "Mo", "Mo", "Mo", "Mo", "Mo", "Mo", "Mo", "Mo", "Mo", "Mo", "Mo", "Mo", "Mo", "Mo", "Mo", "Mo", "Mo", "Mo", "Mo", "Mo", "Mo", "Mo", "Mo", "Mo", "Mo", "Mo", "Mo", "Mo", "Mo", "Mo", "Mo", "Mo", "Mo", "Mo", "Mo", "Mo", "Mo", "Mo", "Mo", "Mo", "Mo", "Mo", "Mo", "Mo", "Mo", "Mo", "Mo"], "cartesian_positions_angstrom": [[-7.128, 3.865, -15.268], [-0.894, 0.867, -15.228], [-8.135, 8.291, -15.22], [-10.744, 7.534, -15.195], [0.649, 6.071, -15.184], [-4.535, 4.574, -15.12], [-1.963, 5.316, -15.163], [-5.549, 9.049, -15.166], [-9.562, 10.23, -13.965], [-3.3, 7.271, -13.904], [-5.912, 6.583, -13.934], [0.327, 3.551, -13.892], [-2.317, 2.782, -13.878], [-0.75, 8.051, -13.88], [-6.971, 10.958, -13.894], [-8.474, 5.858, -13.853], [-6.32, 4.192, -12.804], [1.584, 6.22, -12.713], [-9.82, 7.786, -12.707], [-4.66, 9.366, -12.759], [-1.033, 5.421, -12.721], [0.004, 1.088, -12.691], [-7.251, 8.52, -12.548], [-3.792, 4.974, -12.483], [-1.115, 3.112, -11.58], [-4.882, 7.119, -11.608], [-8.887, 10.516, -11.512], [-3.74, 2.469, -11.445], [-2.238, 7.25, -11.376], [-6.212, 11.089, -11.364], [-8.036, 6.441, -11.144], [-11.157, 7.431, -10.567], [0.286, 6.089, -10.524], [-4.081, 4.506, -9.587], [-6.653, 8.596, -9.648], [-8.497, 4.686, -9.408], [-2.181, 8.933, -9.372], [-8.489, 10.411, -9.06], [-1.684, 3.47, -8.879], [1.441, 3.591, -8.856], [-0.059, 5.834, -7.346], [-4.191, 5.905, -7.361], [-8.381, 5.966, -7.265], [-6.253, 7.294, -7.361], [-8.319, 11.953, -7.165], [-2.108, 7.271, -7.303], [-2.123, 1.364, -7.311], [-10.429, 7.365, -7.268], [-8.308, 4.557, -5.193], [-6.231, 8.88, -5.193], [-4.154, 4.557, -5.193], [-6.231, 2.96, -5.193], [-8.308, 10.478, -5.193], [-10.385, 8.88, -5.193], [0.0, 4.557, -5.193], [-2.077, 2.96, -5.193], [-8.308, 5.92, -3.116], [-6.231, 7.283, -3.116], [-4.154, 5.92, -3.116], [-2.077, 7.283, -3.116], [-12.462, 5.92, -3.116], [-10.385, 7.283, -3.116], [0.0, 5.92, -3.116], [-2.077, 1.363, -3.116], [-8.308, 4.557, -1.038], [-6.231, 8.88, -1.038], [-4.154, 4.557, -1.038], [-6.231, 2.96, -1.038], [-8.308, 10.478, -1.038], [-10.385, 8.88, -1.038], [0.0, 4.557, -1.038], [-2.077, 2.96, -1.038], [-8.308, 5.92, 1.038], [-6.231, 7.283, 1.038], [-4.154, 5.92, 1.038], [-2.077, 7.283, 1.038], [-12.462, 5.92, 1.038], [-10.385, 7.283, 1.038], [0.0, 5.92, 1.038], [-2.077, 1.363, 1.038], [-8.308, 4.557, 3.116], [-6.231, 8.88, 3.116], [-4.154, 4.557, 3.116], [-2.077, 8.88, 3.116], [-8.308, 10.478, 3.116], [-10.385, 8.88, 3.116], [0.0, 4.557, 3.116], [-2.077, 2.96, 3.116], [-8.308, 5.92, 5.193], [-6.231, 7.283, 5.193], [-4.154, 5.92, 5.193], [-2.077, 7.283, 5.193], [-12.462, 5.92, 5.193], [-10.385, 7.283, 5.193], [0.0, 5.92, 5.193], [-2.077, 1.363, 5.193], [-8.287, 10.331, 7.103], [-8.104, 4.593, 7.166], [-0.014, 4.571, 7.231], [-6.047, 8.997, 7.146], [-4.333, 4.446, 7.28], [-2.138, 3.052, 7.203], [-10.434, 8.796, 7.383], [-2.158, 8.533, 7.566], [-8.21, 11.792, 9.017], [-8.816, 5.383, 9.391], [0.123, 5.918, 9.304], [2.239, 7.194, 9.175], [-10.397, 7.238, 9.589], [-4.272, 5.113, 9.635], [-5.568, 9.012, 9.845], [-3.056, 7.63, 10.205], [-6.979, 6.344, 10.693], [-1.978, 3.214, 10.872], [0.471, 3.805, 10.78], [-4.477, 2.474, 10.87], [-8.8, 10.368, 10.932], [-0.591, 5.936, 11.882], [2.106, 6.669, 11.907], [-4.256, 9.738, 11.971], [0.501, 1.464, 11.955], [-9.384, 8.033, 11.994], [-5.719, 4.489, 11.975], [-6.824, 8.82, 11.992], [-3.192, 5.294, 11.938], [1.731, 4.159, 13.097], [-1.962, 7.942, 13.1], [-4.524, 7.209, 13.201], [-9.731, 5.639, 13.206], [-0.891, 3.443, 13.158], [-7.14, 6.447, 13.257], [-3.473, 2.679, 13.248], [-8.115, 10.848, 13.287], [-11.136, 7.627, 14.463], [-5.93, 9.099, 14.495], [0.301, 6.14, 14.445], [-7.471, 3.94, 14.49], [-1.26, 0.949, 14.473], [-4.898, 4.68, 14.46], [-2.28, 5.408, 14.469], [-8.537, 8.364, 14.538], [-3.656, 7.375, 15.696], [-6.246, 6.642, 15.777], [-1.061, 8.113, 15.716], [2.565, 4.411, 15.753], [-8.865, 5.897, 15.747], [-0.006, 3.664, 15.736], [-7.288, 11.077, 15.8], [-2.61, 2.941, 15.733], [-4.004, 4.888, 17.031], [-6.616, 4.142, 17.035], [-1.421, 5.635, 17.026], [-10.243, 7.844, 17.083], [-5.054, 9.32, 17.064], [-0.377, 1.19, 17.044], [-7.664, 8.584, 17.06], [1.182, 6.374, 17.03], [-4.337, 2.409, 18.295], [-2.779, 7.581, 18.306], [-1.755, 3.144, 18.307], [-10.586, 5.355, 18.332], [-5.373, 6.85, 18.303], [-9.041, 10.545, 18.371], [-7.972, 6.102, 18.337], [0.843, 3.892, 18.295], [-0.54, 5.857, 19.596], [-3.145, 5.111, 19.625], [2.052, 6.591, 19.611], [-6.784, 8.803, 19.648], [-5.718, 4.337, 19.604], [-9.401, 8.055, 19.614], [-4.188, 9.527, 19.61], [0.49, 1.406, 19.642]]}}, {"contact_face": "(100)", "contact_strains_percent": [-1.1, -6.1], "area_angstrom2": 73.8, "formula": "As44Ga21In18Mo64", "electron_barrier_eV": -0.25, "hole_barrier_eV": 0.77, "interface_energy_J_per_m2": 1.23, "rough_electron_barriers_at_the_semiconductors_upper_and_lower_faces_from_the_field_in_its_middle_eV": [-0.11, -0.39], "k_mesh": [4, 2, 1], "largest_force_eV_per_angstrom": 0.102, "relaxation_settled": true, "thickest_mixed_layer_angstrom": 0.0, "contact_atoms": 64, "contact_atoms_over_3.6_angstrom_from_the_semiconductors": 36, "structure_from_the_learned_potential": {"lattice_angstrom": [[0.0, 5.92, 0.0], [-12.462, 0.0, 0.0], [-0.529, 2.421, 40.686]], "species": ["Mo", "Mo", "Mo", "Mo", "Mo", "Mo", "Mo", "Mo", "Mo", "Mo", "Mo", "Mo", "Mo", "Mo", "Mo", "Mo", "Mo", "Mo", "Mo", "Mo", "Mo", "Mo", "Mo", "Mo", "As", "As", "As", "As", "As", "As", "Ga", "Ga", "Ga", "In", "As", "As", "In", "In", "As", "Ga", "Ga", "Ga", "As", "As", "As", "As", "In", "As", "In", "As", "In", "Ga", "As", "Ga", "As", "Ga", "As", "As", "In", "As", "In", "As", "In", "Ga", "As", "Ga", "As", "Ga", "As", "As", "In", "As", "In", "As", "In", "Ga", "As", "Ga", "As", "Ga", "As", "As", "As", "As", "In", "In", "In", "Ga", "Ga", "Ga", "As", "As", "As", "As", "As", "As", "In", "In", "In", "Ga", "Ga", "Ga", "As", "As", "As", "As", "As", "Mo", "Mo", "Mo", "Mo", "Mo", "Mo", "Mo", "Mo", "Mo", "Mo", "Mo", "Mo", "Mo", "Mo", "Mo", "Mo", "Mo", "Mo", "Mo", "Mo", "Mo", "Mo", "Mo", "Mo", "Mo", "Mo", "Mo", "Mo", "Mo", "Mo", "Mo", "Mo", "Mo", "Mo", "Mo", "Mo", "Mo", "Mo", "Mo", "Mo"], "cartesian_positions_angstrom": [[-11.948, 2.705, -17.236], [-8.806, 2.705, -17.239], [-11.946, 5.652, -17.223], [-8.805, 5.652, -17.222], [-5.699, 2.704, -17.15], [-2.593, 2.705, -17.146], [-2.593, 5.661, -17.147], [-5.698, 5.661, -17.151], [-10.376, 1.211, -15.767], [-10.377, 4.18, -15.592], [-7.304, 1.207, -15.555], [-0.988, 1.209, -15.552], [-1.037, 4.19, -15.52], [-7.255, 4.189, -15.523], [-4.146, 1.223, -15.509], [-4.147, 4.2, -15.439], [-11.802, 2.613, -14.085], [-8.95, 2.611, -14.09], [-9.014, 5.758, -13.936], [-11.739, 5.759, -13.937], [-2.51, 2.623, -13.905], [-5.777, 2.62, -13.907], [-5.776, 5.704, -13.877], [-2.52, 5.707, -13.873], [-0.795, 4.096, -12.738], [-7.495, 4.091, -12.739], [-4.147, 4.056, -12.68], [-10.376, 1.402, -12.149], [-2.206, 1.441, -11.576], [-6.074, 1.441, -11.576], [-0.138, 6.053, -11.303], [-8.147, 6.055, -11.308], [-4.141, 5.985, -11.066], [-10.376, 2.869, -9.625], [-12.409, 4.561, -9.346], [-8.345, 4.567, -9.348], [-6.239, 2.982, -9.351], [-2.055, 2.979, -9.348], [-4.145, 4.524, -9.15], [-12.42, 5.91, -7.242], [-8.343, 5.912, -7.242], [-4.151, 5.969, -7.175], [-10.382, 1.407, -7.383], [-6.259, 1.355, -7.294], [-2.041, 1.353, -7.292], [-8.308, 4.557, -5.193], [-10.385, 2.96, -5.193], [-4.154, 4.557, -5.193], [-6.231, 2.96, -5.193], [-12.462, 4.557, -5.193], [-2.077, 2.96, -5.193], [-8.308, 0.0, -3.116], [-10.385, 1.363, -3.116], [-4.154, 0.0, -3.116], [-6.231, 1.363, -3.116], [-12.462, 0.0, -3.116], [-2.077, 1.363, -3.116], [-8.308, 4.557, -1.038], [-10.385, 2.96, -1.038], [-4.154, 4.557, -1.038], [-6.231, 2.96, -1.038], [-12.462, 4.557, -1.038], [-2.077, 2.96, -1.038], [-8.308, 0.0, 1.038], [-10.385, 1.363, 1.038], [-4.154, 0.0, 1.038], [-6.231, 1.363, 1.038], [-12.462, 0.0, 1.038], [-2.077, 1.363, 1.038], [-8.308, 4.557, 3.116], [-10.385, 2.96, 3.116], [-4.154, 4.557, 3.116], [-6.231, 2.96, 3.116], [-12.462, 4.557, 3.116], [-2.077, 2.96, 3.116], [-8.308, 0.0, 5.193], [-10.385, 1.363, 5.193], [-4.154, 0.0, 5.193], [-6.231, 1.363, 5.193], [-12.462, 0.0, 5.193], [-2.077, 1.363, 5.193], [-8.302, 4.547, 7.261], [-4.166, 4.547, 7.262], [-12.465, 4.544, 7.26], [-2.076, 2.956, 7.271], [-10.394, 2.957, 7.272], [-6.235, 2.949, 7.276], [-8.322, 5.95, 9.294], [-4.151, 5.95, 9.294], [-12.468, 5.823, 9.372], [-2.055, 1.301, 9.335], [-10.417, 1.301, 9.335], [-6.236, 1.401, 9.406], [-12.466, 4.364, 11.369], [-8.359, 4.684, 11.389], [-4.113, 4.687, 11.391], [-2.223, 2.896, 11.358], [-10.25, 2.892, 11.36], [-6.235, 3.096, 11.431], [-9.343, 5.129, 13.752], [-3.119, 5.126, 13.758], [-12.466, 5.091, 13.781], [-3.039, 2.133, 13.862], [-9.417, 2.129, 13.858], [-6.226, 2.171, 13.955], [-12.463, 2.143, 14.011], [-6.223, 5.135, 14.135], [-7.807, 0.727, 15.41], [-4.649, 0.73, 15.42], [-7.816, 3.608, 15.425], [-4.642, 3.606, 15.437], [-1.578, 0.652, 15.435], [-10.886, 0.651, 15.428], [-10.877, 3.62, 15.456], [-1.583, 3.619, 15.468], [-12.462, 2.15, 17.012], [-6.227, 5.126, 17.037], [-3.119, 5.122, 17.053], [-9.34, 5.122, 17.04], [-6.227, 2.166, 17.058], [-12.463, 5.11, 17.051], [-9.356, 2.16, 17.071], [-3.101, 2.159, 17.087], [-7.78, 0.676, 18.658], [-10.906, 0.675, 18.65], [-1.557, 0.674, 18.662], [-4.673, 0.676, 18.674], [-7.781, 3.648, 18.659], [-4.672, 3.648, 18.67], [-1.556, 3.639, 18.67], [-10.906, 3.639, 18.65], [-9.336, 5.12, 20.242], [-6.223, 5.122, 20.266], [-3.122, 5.121, 20.274], [-12.468, 5.119, 20.244], [-9.338, 2.158, 20.249], [-6.223, 2.161, 20.265], [-3.119, 2.159, 20.277], [-12.468, 2.156, 20.241], [-10.904, 3.64, 21.831], [-7.774, 3.639, 21.895], [-4.674, 3.642, 21.926], [-1.572, 3.639, 21.899], [-10.904, 0.679, 21.863], [-7.778, 0.68, 21.903], [-4.674, 0.682, 21.943], [-1.568, 0.68, 21.906]]}, "structure_relaxed_in_r2scan": {"lattice_angstrom": [[0.0, 5.92, 0.0], [-12.462, 0.0, 0.0], [-0.533, 2.349, 40.757]], "species": ["Mo", "Mo", "Mo", "Mo", "Mo", "Mo", "Mo", "Mo", "Mo", "Mo", "Mo", "Mo", "Mo", "Mo", "Mo", "Mo", "Mo", "Mo", "Mo", "Mo", "Mo", "Mo", "Mo", "Mo", "As", "As", "As", "As", "As", "As", "Ga", "Ga", "Ga", "In", "As", "As", "In", "In", "As", "Ga", "Ga", "Ga", "As", "As", "As", "As", "In", "As", "In", "As", "In", "Ga", "As", "Ga", "As", "Ga", "As", "As", "In", "As", "In", "As", "In", "Ga", "As", "Ga", "As", "Ga", "As", "As", "In", "As", "In", "As", "In", "Ga", "As", "Ga", "As", "Ga", "As", "As", "As", "As", "In", "In", "In", "Ga", "Ga", "Ga", "As", "As", "As", "As", "As", "As", "In", "In", "In", "Ga", "Ga", "Ga", "As", "As", "As", "As", "As", "Mo", "Mo", "Mo", "Mo", "Mo", "Mo", "Mo", "Mo", "Mo", "Mo", "Mo", "Mo", "Mo", "Mo", "Mo", "Mo", "Mo", "Mo", "Mo", "Mo", "Mo", "Mo", "Mo", "Mo", "Mo", "Mo", "Mo", "Mo", "Mo", "Mo", "Mo", "Mo", "Mo", "Mo", "Mo", "Mo", "Mo", "Mo", "Mo", "Mo"], "cartesian_positions_angstrom": [[-11.944, 2.768, -17.279], [-8.805, 2.77, -17.285], [-11.94, 5.708, -17.255], [-8.81, 5.709, -17.254], [-5.698, 2.75, -17.183], [-2.591, 2.75, -17.182], [-2.584, 5.695, -17.181], [-5.703, 5.696, -17.181], [-10.375, 1.282, -15.789], [-10.375, 4.26, -15.655], [-7.294, 1.255, -15.612], [-0.994, 1.253, -15.61], [-1.02, 4.226, -15.515], [-7.268, 4.228, -15.515], [-4.144, 1.256, -15.583], [-4.145, 4.234, -15.428], [-11.78, 2.669, -14.136], [-8.968, 2.672, -14.139], [-8.991, 5.821, -13.949], [-11.763, 5.824, -13.942], [-2.52, 2.581, -13.927], [-5.769, 2.581, -13.927], [-5.781, 5.746, -13.889], [-2.509, 5.745, -13.888], [-0.786, 4.094, -12.758], [-7.504, 4.097, -12.754], [-4.145, 4.094, -12.738], [-10.372, 1.448, -12.21], [-2.227, 1.458, -11.558], [-6.068, 1.459, -11.558], [-0.146, 6.074, -11.336], [-8.147, 6.074, -11.337], [-4.148, 5.972, -11.053], [-10.381, 2.833, -9.68], [-12.409, 4.566, -9.361], [-8.356, 4.568, -9.36], [-6.25, 2.982, -9.355], [-2.053, 2.98, -9.355], [-4.151, 4.524, -9.128], [-12.408, 5.905, -7.258], [-8.36, 5.906, -7.257], [-4.153, 5.986, -7.173], [-10.384, 1.418, -7.378], [-6.269, 1.358, -7.289], [-2.037, 1.357, -7.288], [-8.308, 4.557, -5.193], [-10.385, 2.96, -5.193], [-4.154, 4.557, -5.193], [-6.231, 2.96, -5.193], [-12.462, 4.557, -5.193], [-2.077, 2.96, -5.193], [-8.308, 0.0, -3.116], [-10.385, 1.363, -3.116], [-4.154, 0.0, -3.116], [-6.231, 1.363, -3.116], [-12.462, 0.0, -3.116], [-2.077, 1.363, -3.116], [-8.308, 4.557, -1.038], [-10.385, 2.96, -1.038], [-4.154, 4.557, -1.038], [-6.231, 2.96, -1.038], [-12.462, 4.557, -1.038], [-2.077, 2.96, -1.038], [-8.308, 0.0, 1.038], [-10.385, 1.363, 1.038], [-4.154, 0.0, 1.038], [-6.231, 1.363, 1.038], [-12.462, 0.0, 1.038], [-2.077, 1.363, 1.038], [-8.308, 4.557, 3.116], [-10.385, 2.96, 3.116], [-4.154, 4.557, 3.116], [-6.231, 2.96, 3.116], [-12.462, 4.557, 3.116], [-2.077, 2.96, 3.116], [-8.308, 0.0, 5.193], [-10.385, 1.363, 5.193], [-4.154, 0.0, 5.193], [-6.231, 1.363, 5.193], [-12.462, 0.0, 5.193], [-2.077, 1.363, 5.193], [-8.288, 4.563, 7.266], [-4.173, 4.563, 7.266], [-12.461, 4.552, 7.242], [-2.083, 2.982, 7.263], [-10.378, 2.981, 7.264], [-6.231, 2.938, 7.3], [-8.322, 5.95, 9.326], [-4.137, 5.951, 9.326], [-12.461, 5.868, 9.334], [-2.05, 1.317, 9.291], [-10.41, 1.317, 9.293], [-6.23, 1.393, 9.426], [-12.461, 4.464, 11.34], [-8.417, 4.677, 11.409], [-4.041, 4.677, 11.406], [-2.129, 2.903, 11.326], [-10.329, 2.905, 11.326], [-6.229, 3.179, 11.398], [-9.319, 5.117, 13.804], [-3.146, 5.122, 13.8], [-12.473, 5.101, 13.76], [-3.066, 2.123, 13.846], [-9.399, 2.126, 13.849], [-6.227, 2.172, 13.917], [-12.472, 2.052, 13.857], [-6.226, 5.142, 13.942], [-7.786, 0.726, 15.457], [-4.677, 0.725, 15.467], [-7.791, 3.608, 15.486], [-4.667, 3.606, 15.489], [-1.572, 0.646, 15.474], [-10.9, 0.648, 15.462], [-10.909, 3.593, 15.472], [-1.568, 3.59, 15.475], [-12.467, 2.133, 17.036], [-6.231, 5.112, 17.03], [-3.124, 5.099, 17.05], [-9.344, 5.099, 17.038], [-6.232, 2.155, 17.101], [-12.47, 5.086, 17.048], [-9.361, 2.144, 17.064], [-3.106, 2.143, 17.084], [-7.786, 0.66, 18.678], [-10.91, 0.658, 18.67], [-1.564, 0.656, 18.681], [-4.675, 0.657, 18.693], [-7.786, 3.627, 18.686], [-4.674, 3.627, 18.697], [-1.565, 3.613, 18.687], [-10.911, 3.612, 18.672], [-9.34, 5.105, 20.254], [-6.226, 5.104, 20.295], [-3.128, 5.1, 20.298], [-12.473, 5.102, 20.259], [-9.342, 2.137, 20.26], [-6.226, 2.14, 20.293], [-3.126, 2.136, 20.292], [-12.474, 2.133, 20.264], [-10.908, 3.63, 21.866], [-7.777, 3.622, 21.914], [-4.677, 3.613, 21.944], [-1.576, 3.622, 21.917], [-10.907, 0.665, 21.885], [-7.774, 0.662, 21.933], [-4.677, 0.655, 21.986], [-1.578, 0.659, 21.938]]}}, {"contact_face": "(110)", "contact_strains_percent": [6.8, -6.3], "area_angstrom2": 49.2, "formula": "As28Ga14In12Mo42", "electron_barrier_eV": -0.34, "hole_barrier_eV": 0.86, "interface_energy_J_per_m2": 1.27, "k_mesh": [4, 4, 1], "largest_force_eV_per_angstrom": 0.051, "relaxation_settled": true, "thickest_mixed_layer_angstrom": 0.0, "contact_atoms": 42, "contact_atoms_over_3.6_angstrom_from_the_semiconductors": 28, "structure_from_the_learned_potential": {"lattice_angstrom": [[4.154, 5.92, 0.0], [-4.154, 5.92, 0.0], [0.722, 3.401, 40.722]], "species": ["Mo", "Mo", "Mo", "Mo", "Mo", "Mo", "Mo", "Mo", "Mo", "Mo", "Mo", "Mo", "Mo", "Mo", "As", "As", "As", "Ga", "Ga", "As", "As", "In", "In", "Ga", "Ga", "As", "As", "As", "In", "As", "In", "Ga", "As", "Ga", "As", "As", "In", "As", "In", "Ga", "As", "Ga", "As", "As", "In", "As", "In", "Ga", "As", "Ga", "As", "As", "As", "In", "In", "Ga", "Ga", "As", "As", "In", "As", "As", "In", "Ga", "Ga", "As", "As", "As", "Mo", "Mo", "Mo", "Mo", "Mo", "Mo", "Mo", "Mo", "Mo", "Mo", "Mo", "Mo", "Mo", "Mo", "Mo", "Mo", "Mo", "Mo", "Mo", "Mo", "Mo", "Mo", "Mo", "Mo", "Mo", "Mo", "Mo", "Mo"], "cartesian_positions_angstrom": [[-2.075, 5.097, -16.038], [0.907, 5.966, -16.012], [-0.898, 10.142, -16.007], [-0.306, 0.877, -15.981], [0.312, 3.394, -15.977], [-1.494, 7.644, -15.966], [1.504, 8.472, -15.961], [-0.572, 5.518, -13.936], [0.604, 10.581, -13.927], [-2.955, 7.209, -13.781], [-1.206, 2.991, -13.775], [2.413, 6.352, -13.771], [1.759, 3.868, -13.733], [-0.007, 8.068, -13.559], [-2.092, 5.255, -11.983], [-1.862, 8.239, -11.748], [1.805, 7.807, -11.726], [-0.698, 10.756, -11.696], [0.704, 5.42, -11.666], [0.118, 4.601, -9.339], [-0.082, 10.462, -9.286], [2.107, 9.032, -9.387], [-2.082, 8.817, -9.153], [0.061, 5.927, -7.254], [-0.063, 11.859, -7.24], [2.082, 7.357, -7.336], [-2.08, 7.17, -7.21], [0.0, 10.478, -5.193], [-2.077, 8.88, -5.193], [0.0, 4.557, -5.193], [-2.077, 2.96, -5.193], [-4.154, 5.92, -3.116], [-2.077, 7.283, -3.116], [0.0, 5.92, -3.116], [2.077, 7.283, -3.116], [0.0, 10.478, -1.038], [-2.077, 8.88, -1.038], [0.0, 4.557, -1.038], [-2.077, 2.96, -1.038], [-4.154, 5.92, 1.038], [-2.077, 7.283, 1.038], [0.0, 5.92, 1.038], [2.077, 7.283, 1.038], [0.0, 10.478, 3.116], [-2.077, 8.88, 3.116], [0.0, 4.557, 3.116], [-2.077, 2.96, 3.116], [-4.154, 5.92, 5.193], [-2.077, 7.283, 5.193], [0.0, 5.92, 5.193], [2.077, 7.283, 5.193], [-0.018, 4.559, 7.268], [0.013, 10.451, 7.269], [-2.091, 8.891, 7.264], [2.084, 8.859, 7.27], [-0.058, 5.954, 9.295], [0.047, 11.81, 9.325], [2.096, 7.188, 9.322], [-2.107, 7.335, 9.395], [2.118, 8.806, 11.314], [-0.099, 4.631, 11.367], [0.067, 10.391, 11.384], [-2.141, 8.965, 11.478], [-0.44, 5.676, 13.637], [0.653, 10.944, 13.75], [-2.596, 7.492, 13.738], [2.191, 8.034, 13.858], [2.022, 4.724, 14.069], [-0.164, 1.728, 15.673], [1.046, 6.782, 15.774], [-1.908, 5.955, 15.817], [-1.368, 8.523, 15.805], [1.586, 9.398, 15.853], [0.394, 4.242, 15.928], [-0.712, 11.04, 16.022], [-2.814, 8.074, 17.995], [-0.461, 6.398, 18.015], [2.5, 7.239, 18.03], [-1.055, 3.828, 18.052], [0.15, 8.903, 18.049], [1.902, 4.692, 18.061], [-3.4, 5.562, 18.09], [1.031, 6.803, 20.269], [1.622, 9.34, 20.266], [-1.936, 5.964, 20.268], [-1.348, 8.499, 20.263], [-0.751, 11.039, 20.294], [-0.166, 1.737, 20.277], [0.429, 4.27, 20.278], [2.508, 7.23, 22.508], [-1.052, 3.849, 22.512], [-0.458, 6.383, 22.507], [0.138, 8.921, 22.487], [-3.424, 5.537, 22.49], [-2.836, 8.072, 22.485], [1.917, 4.695, 22.506]]}, "structure_relaxed_in_r2scan": {"lattice_angstrom": [[4.154, 5.92, 0.0], [-4.154, 5.92, 0.0], [0.775, 3.523, 40.753]], "species": ["Mo", "Mo", "Mo", "Mo", "Mo", "Mo", "Mo", "Mo", "Mo", "Mo", "Mo", "Mo", "Mo", "Mo", "As", "As", "As", "Ga", "Ga", "As", "As", "In", "In", "Ga", "Ga", "As", "As", "As", "In", "As", "In", "Ga", "As", "Ga", "As", "As", "In", "As", "In", "Ga", "As", "Ga", "As", "As", "In", "As", "In", "Ga", "As", "Ga", "As", "As", "As", "In", "In", "Ga", "Ga", "As", "As", "In", "As", "As", "In", "Ga", "Ga", "As", "As", "As", "Mo", "Mo", "Mo", "Mo", "Mo", "Mo", "Mo", "Mo", "Mo", "Mo", "Mo", "Mo", "Mo", "Mo", "Mo", "Mo", "Mo", "Mo", "Mo", "Mo", "Mo", "Mo", "Mo", "Mo", "Mo", "Mo", "Mo", "Mo"], "cartesian_positions_angstrom": [[-2.075, 5.1, -16.048], [0.89, 5.966, -16.011], [-0.878, 10.14, -15.98], [-0.31, 0.862, -15.999], [0.314, 3.405, -15.995], [-1.495, 7.636, -15.99], [1.504, 8.475, -15.982], [-0.571, 5.511, -13.879], [0.621, 10.599, -13.878], [-2.926, 7.224, -13.809], [-1.217, 2.986, -13.796], [2.422, 6.353, -13.809], [1.762, 3.876, -13.749], [0.006, 8.055, -13.538], [-2.119, 5.343, -11.889], [-1.818, 8.229, -11.735], [1.816, 7.817, -11.714], [-0.735, 10.785, -11.689], [0.731, 5.424, -11.642], [0.107, 4.603, -9.331], [-0.095, 10.494, -9.282], [2.087, 9.046, -9.381], [-2.083, 8.818, -9.145], [0.066, 5.917, -7.258], [-0.062, 11.862, -7.241], [2.08, 7.36, -7.32], [-2.074, 7.167, -7.189], [0.0, 10.478, -5.193], [-2.077, 8.88, -5.193], [0.0, 4.557, -5.193], [-2.077, 2.96, -5.193], [-4.154, 5.92, -3.116], [-2.077, 7.283, -3.116], [0.0, 5.92, -3.116], [2.077, 7.283, -3.116], [0.0, 10.478, -1.038], [-2.077, 8.88, -1.038], [0.0, 4.557, -1.038], [-2.077, 2.96, -1.038], [-4.154, 5.92, 1.038], [-2.077, 7.283, 1.038], [0.0, 5.92, 1.038], [2.077, 7.283, 1.038], [0.0, 10.478, 3.116], [-2.077, 8.88, 3.116], [0.0, 4.557, 3.116], [-2.077, 2.96, 3.116], [-4.154, 5.92, 5.193], [-2.077, 7.283, 5.193], [0.0, 5.92, 5.193], [2.077, 7.283, 5.193], [-0.049, 4.517, 7.248], [-0.008, 10.44, 7.252], [-2.106, 8.858, 7.293], [2.048, 8.822, 7.288], [-0.126, 5.861, 9.312], [0.027, 11.76, 9.331], [2.028, 7.068, 9.249], [-2.126, 7.292, 9.396], [1.998, 8.684, 11.226], [-0.178, 4.455, 11.342], [0.037, 10.395, 11.384], [-2.147, 8.936, 11.484], [-0.828, 4.666, 13.748], [0.634, 11.121, 13.712], [-2.438, 7.567, 13.763], [2.224, 7.978, 13.785], [1.95, 5.004, 13.971], [-0.101, 1.86, 15.592], [1.116, 6.946, 15.856], [-1.848, 6.08, 15.878], [-1.328, 8.634, 15.856], [1.652, 9.519, 15.799], [0.508, 4.394, 15.94], [-0.678, 11.151, 15.952], [-2.764, 8.198, 18.051], [-0.416, 6.505, 18.051], [2.542, 7.36, 18.042], [-0.996, 3.944, 18.048], [0.204, 9.042, 18.066], [1.965, 4.81, 18.108], [-3.373, 5.689, 18.064], [1.078, 6.921, 20.293], [1.663, 9.462, 20.27], [-1.886, 6.078, 20.287], [-1.302, 8.616, 20.287], [-0.705, 11.154, 20.304], [-0.117, 1.854, 20.289], [0.48, 4.388, 20.301], [2.553, 7.344, 22.53], [-0.991, 3.963, 22.542], [-0.41, 6.506, 22.524], [0.188, 9.041, 22.512], [-3.371, 5.66, 22.519], [-2.784, 8.191, 22.507], [1.97, 4.814, 22.52]]}}], "notes_on_the_results": {"notes": ["in cells 2 and 3 the two interfaces together are rich in the semiconductor's anions, as the search could choose among a face's endings and add atoms; a real contact with fewer to draw on could have another barrier", "at electron barriers under 0.17 eV the Fermi level is inside r²SCAN's own conduction band, whose electrons may hold the barrier up", "the search could add or remove atoms at the chemical potentials given, as if from a reservoir, and the interface energy includes what that gained; had the two crystals been their only source, with pure elements left over or the alloy's proportions shifted, the same cells would give 1.47 J/m², or less if those elements reacted in turn", "the calculated gap is 0.2 to 0.4 eV narrower than the measured one"]}, "run_times": ["structure search with the learned potential PET-MAD, 5 runs (94 to 173 atoms): 256 to 857 s each on 16 vCPUs (AMD EPYC, Intel Xeon).", "r²SCAN relaxation in our DFT code, 3 runs (96 to 173 atoms): 190 to 320 s each on 16 vCPUs (AMD EPYC).", "r²SCAN single point in our DFT code (173 atoms): 267 s on 60 vCPUs (AMD EPYC).", "r²SCAN single point in our DFT code, 2 runs (96 to 147 atoms): 134 to 195 s each on 16 vCPUs (AMD EPYC, Intel Xeon)."]}